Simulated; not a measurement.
{"formula": "C5H12N2O3", "space_group": "P2/c", "property": "relaxed structure and formation energy", "method": {"name": "r²SCAN+rVV10", "program": "dft", "known_error": "On molecular and organic crystals with hydrogen in our tests, none with a Hubbard U, it put 14 formation energies 0.1 eV per atom below their measured enthalpies, and made volumes 5% too small, on average. Its competing phases and elements may have used any of our builds. Put on one zero, their energies agreed within 0.13 meV per atom in nine of ten, but about one magnetic run in fifty ended in another state."}, "notes": ["The hull is built from a list of measured and predicted phases of these elements, in the same method. Most of those were relaxed by a learned potential and then loosely by DFT, which in a few left the potential's cell as it was.", "The formation energy leaves out zero-point energy, which matters with so much hydrogen, and in our tests those of compounds rich in N–H bonds lay 0.06 to 0.19 eV per atom below their measured enthalpies.", "The cohesive energy is relative to free atoms, and not to free molecules.", "An organic compound can lie far above the hull and still keep, since its bonds change only over high barriers.", "The groups are judged by their atoms' distances, and leave out bonds to metals.", "A label such as C1 counts that element's sites, in the structure's order.", "The formation energy is relative to graphite, H₂ molecules, O₂ molecules and N₂ molecules.", "Our list of phases has no other structure of this formula, so none was compared.", "In a crystal of molecules, the gap in r²SCAN+rVV10 was typically 35 to 45% narrower than by G₀W₀ in our tests."], "values": {"formation_energy_eV_per_atom": -0.423, "energy_above_hull_meV_per_atom": 152, "cohesive_energy_eV_per_atom": 4.27, "band_gap_eV": 5.74, "gap_is_direct": false, "least_direct_gap_eV": 6.03, "density_g_per_cm3": 1.39, "volume_Å3_per_atom": 8.03, "magnetic_order": "none", "covalent_groups_of_non_metals_per_formula_unit": {"CH4N2O": 1, "C4H8O2": 1}, "dimensions_of_bonding": 0, "is_polar": false, "nearest_neighbours_Å": {"H–N": 1.01, "C–H": 1.09, "C–O": 1.25}, "neighbours": {"C1": "1 O at 1.25 Å and 2 N at 1.35 Å", "C2 and C3": "2 H at 1.09 to 1.10 Å (109° apart), 1 O at 1.43 Å and 1 C at 1.51 Å (O–C–C 110 to 111°)", "H1 and H3": "1 N at 1.01 to 1.02 Å, facing 1 O at 1.89 to 1.95 Å (N–H···O 144 to 166°)", "H2, H4, H5 and H6": "1 C at 1.09 to 1.10 Å", "O1": "1 C at 1.25 Å", "O2": "2 C at 1.43 Å (111° apart)", "N": "2 H at 1.01 and 1.02 Å (123° apart) and 1 C at 1.35 Å"}, "lowest_mixture_of_other_formulas": [{"formula": "NH3·H2O", "space_group": "Pbca", "share_of_atoms": 0.636, "formation_energy_eV_per_atom": -0.675}, {"formula": "C", "share_of_atoms": 0.227}, {"formula": "H2O", "space_group": "R-3", "share_of_atoms": 0.136, "formation_energy_eV_per_atom": -1.067, "structure_is_from": "the Materials Project"}], "energy_above_that_mixture_meV_per_atom": 152}, "measured": ["Measured at 100 K: a = 6.795 Å, b = 4.523 Å, c = 12.271 Å and β = 95.70° (Taouss et al., CrystEngComm, 2013; COD 7210916). The relaxed volume is 5.8% smaller. In the measured cell, the relaxed fractional coordinates put every atom but H within 0.11 Å of its measured place, and every H within 0.24 Å. A measured place of H is often rough, above all where it was found with X-rays, which hardly see H and put it too near the atom that it is bonded to.", "Measured: volume 8.53 Å³/atom (100 K, diffraction)."], "structure": {"cell": {"a": 6.727, "b": 4.474, "c": 11.807, "beta": 96.16}, "sites": [["C", "2e", 0, 0.1329, 0.25], ["C", "4g", 0.2916, 0.4948, 0.9762], ["C", "4g", 0.4315, 0.44, 0.8865], ["H", "4g", 0.1281, 0.2501, 0.6947], ["H", "4g", 0.1552, 0.3634, 0.9585], ["H", "4g", 0.2308, 0.0956, 0.1547], ["H", "4g", 0.2516, 0.2669, 0.4782], ["H", "4g", 0.3659, 0.4758, 0.3044], ["H", "4g", 0.461, 0.1992, 0.8797], ["O", "2e", 0, 0.4123, 0.25], ["O", "4g", 0.3834, 0.4058, 0.0858], ["N", "4g", 0.1273, 0.0233, 0.6916]], "relaxed_in": "r²SCAN+rVV10", "before_relaxation": {"source": "a measured one from the Crystallography Open Database", "space_group": "P2/c", "cell": {"a": 6.795, "b": 4.523, "c": 12.271, "beta": 95.7}, "sites": [["C", "2e", 0, 0.1391, 0.25], ["C", "4g", 0.2953, 0.4973, 0.9756], ["C", "4g", 0.4361, 0.456, 0.8897], ["H", "4g", 0.124, 0.199, 0.694], ["H", "4g", 0.1711, 0.3884, 0.954], ["H", "4g", 0.208, 0.084, 0.1588], ["H", "4g", 0.2627, 0.2904, 0.4816], ["H", "4g", 0.3754, 0.4669, 0.3187], ["H", "4g", 0.463, 0.2428, 0.8808], ["O", "2e", 0, 0.4144, 0.25], ["O", "4g", 0.382, 0.3909, 0.0793], ["N", "4g", 0.1261, 0.0162, 0.6937]]}}, "notes_on_the_results": {"notes": ["DFT reaches this structure both by itself and after a learned potential has taken the relaxation's first steps. No distortion of lower symmetry was looked for, except any that an order of spins or orbitals brings, so the crystal may be unstable against one.", "Its volume ends 6% smaller than in the measured structure from which it began. The calculation leaves out thermal and zero-point expansion.", "The strongest bonds, judged by their lengths, form separate C₄H₈O₂ and CH₄ON₂ groups, and the shortest contact between those is H–O at 1.89 Å. That joins two of one kind of part, and not parts of different kinds. Between atoms other than H it is O–N at 2.78 Å.", "The relaxed crystal is itself among the listed phases, and the Materials Project or the COD lists a sample in its space group.", "No moments survive from a start with parallel spins.", "The band gap is indirect, from the zone-boundary point k = (0.5, 0.5, 0) to Γ. The least direct gap lies at a point near k = (0, 0.34, 0). Here k is in the reciprocal axes of the conventional cell."]}, "run_times": {"relaxation_and_ground_state": ["The learned potential PET-MAD, first guess at the structure, which DFT may not use (44 atoms): 28 s on 4 vCPUs (AMD EPYC).", "r²SCAN+rVV10 single point, 2 runs (44 atoms, 30 k-points, spin-polarised): 7 to 8 s each on 16 vCPUs (AMD EPYC).", "r²SCAN+rVV10 relaxation, 4 runs (44 atoms): from 6 s (18 k-points, 3 steps) to 12 s (126 k-points, 2 steps) on 16 vCPUs (AMD EPYC), summing to 36 s.", "r²SCAN+rVV10 single point with band energies, 3 runs (44 atoms, 30 k-points): from 6 s (bands at 29 k-points) to 13 s (bands at 85 k-points) on 16 vCPUs (AMD EPYC), summing to 26 s.", "Together these used 22 vCPU-minutes."]}}